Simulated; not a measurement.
{"formula": "SiPN3", "space_group": "P2_1", "property": "Seebeck coefficient against doping and temperature", "of": {"carriers": "electrons"}, "method": {"name": "Boltzmann equation at a constant relaxation time, on HSE06's bands with spin–orbit coupling, as our own script fitted them to its levels and r²SCAN's", "program": "The DFT code and BoltzTraP2 26.3.1", "known_error": "In our only tests with gaps over 1 eV in r²SCAN, on three oxides and TiCoSb, whose gaps reach 2.2 eV, it fell short of all 14 measured coefficients, typically by a third."}, "notes": ["BoltzTraP2 interpolated the bands from 620 k-points that symmetry leaves distinct, and misses further points near the edges by about 1 meV.", "Each mass is that of one parabolic band with as many electrons and the same conductivity or Seebeck coefficient.", "The values without an axis are for grains of all orientations side by side. In so low a symmetry the axes are the conductivity's principal ones, which are found anew at each doping and temperature.", "While one sign of carrier conducts, the coefficient depends on how the relaxation time changes with energy, and not on its length. The second set of values has scattering in proportion to the density of states, which in doped crystals missed measurements by more, nearly always falling short, and sometimes had the wrong sign.", "Doping only moves the Fermi level in the static crystal's bands, which is crude at 10²¹ per cm³. Phonon drag and polarons are left out, and whether the crystal can be so doped or so heated isn't calculated.", "The remaining notes are on the crystal's structure and ground state.", "The gap in r²SCAN is typically 20 to 30% too narrow, by our tests."], "caution": "Some of these results are doubtful; see the notes after them.", "values": {"net_doping_per_cm3": [1e+18, 1e+19, 1e+20, 1e+21], "seebeck_coefficient_microvolt_per_K": {"300 K": [-584, -386, -194, -63], "600 K": [-676, -478, -283, -125], "900 K": [-740, -542, -346, -171]}, "seebeck_coefficient_with_scattering_by_density_of_states_microvolt_per_K": {"300 K": [-548, -350, -160, -16], "600 K": [-620, -422, -226, -52], "900 K": [-667, -469, -272, -91]}, "seebeck_coefficient_by_axis_microvolt_per_K": {"best conducting": {"300 K": [-582, -384, -191, -58], "600 K": [-669, -471, -276, -113], "900 K": [-728, -530, -334, -157]}, "second": {"300 K": [-583, -385, -193, -64], "600 K": [-675, -477, -283, -130], "900 K": [-744, -546, -351, -191]}, "third": {"300 K": [-605, -407, -213, -88], "600 K": [-721, -523, -329, -169], "900 K": [-792, -594, -397, -198]}}, "conductivity_over_relaxation_time_1e18_per_ohm_m_s": {"300 K": [0.043, 0.43, 4.3, 41], "600 K": [0.042, 0.42, 4.1, 38], "900 K": [0.038, 0.38, 3.8, 35]}, "conductivity_over_relaxation_time_by_axis_1e18_per_ohm_m_s": {"best conducting": {"300 K": [0.092, 0.92, 9.2, 82], "600 K": [0.086, 0.86, 8.5, 75], "900 K": [0.076, 0.76, 7.5, 66]}, "second": {"300 K": [0.027, 0.27, 2.7, 25], "600 K": [0.026, 0.26, 2.5, 24], "900 K": [0.024, 0.24, 2.4, 23]}, "third": {"300 K": [0.011, 0.11, 1.2, 15], "600 K": [0.013, 0.14, 1.4, 17], "900 K": [0.016, 0.16, 1.6, 17]}}, "fermi_level_above_the_conduction_band_bottom_eV": {"300 K": [-0.11, -0.05, 0.02, 0.17], "600 K": [-0.28, -0.16, -0.03, 0.15], "900 K": [-0.47, -0.29, -0.11, 0.11]}, "conductivity_mass_in_electron_masses": {"300 K": [0.65, 0.65, 0.65, 0.69], "600 K": [0.68, 0.68, 0.68, 0.73], "900 K": [0.73, 0.73, 0.74, 0.8]}, "seebeck_mass_in_electron_masses": {"300 K": [2.0, 2.0, 2.0, 2.1], "600 K": [2.1, 2.1, 2.1, 2.4], "900 K": [2.3, 2.3, 2.3, 2.5]}, "highest_power_factor_over_relaxation_time_1e10_W_per_m_K2_s": {"300 K": 17, "600 K": 60, "900 K": 100}, "doping_at_that_power_factor_per_cm3": {"300 K": 2e+20, "600 K": 1e+21, "900 K": 1e+21}, "seebeck_coefficient_at_that_power_factor_microvolt_per_K": {"300 K": -142, "600 K": -125, "900 K": -171}, "gap_of_these_bands_eV": 5.78}, "structure": {"cell": {"a": 5.252, "b": 4.674, "c": 5.253, "beta": 119.66}, "sites": [["Si", "2a", 0.1746, 0, 0.1754], ["P", "2a", 0.4921, 0.4924, 0.1643], ["N", "2a", 0.1667, 0.3537, 0.0698], ["N", "2a", 0.273, 0.9318, 0.5176], ["N", "2a", 0.4145, 0.8385, 0.0685]], "relaxed_in": "r²SCAN", "starting_structure": "a calculated one from the Materials Project"}, "ground_state": {"method": "r²SCAN", "program": "dft", "energy_above_hull_meV_per_atom": 10, "magnetic_order": "none"}, "notes_on_the_results": {"notes": ["The bands are r²SCAN's, corrected by a fit to HSE06's own levels at 69 k-points. Near the edges the fit misses a point that is left out of it by about 1 meV, on average.", "The bands have a gap of 5.78 eV, against a gap of 4.91 eV in r²SCAN with spin–orbit coupling.", "Within 0.3 eV of their bottom, the conduction bands have minima at the zone-boundary point k = (0, 0.5, 0) (one valley, shared by 2 bands) and at a point near k = (0, 0, 0.2) (2 valleys, 0.25 eV higher). Here k is in the reciprocal axes of the conventional cell. Valleys with a barrier of under 15 meV between them count as one.", "The highest power factor is sought among the dopings of 10¹⁷ to 10²¹ per cm³ that give the coefficient the carriers' own sign, and leave the Fermi level within 0.5 eV of the gap. At 600 and 900 K it is still rising at one of those limits."]}, "run_times": {"this_property": ["r²SCAN+SOC single point with band energies, 6 runs (10 atoms, 96 k-points): from 9 s (bands at 21 k-points) to 22 s (bands at 150 k-points) on 16 vCPUs (AMD EPYC), summing to 1.7 min.", "Gaussian-process model of a hybrid's correction to the bands, 3 runs: 4 to 5 s each on 4 vCPUs (Intel Xeon), summing to 13 s.", "HSE06+SOC single point with band energies, 2 runs (10 atoms, 48 k-points, light settings): 44 s (bands at 20 k-points) and 51 s (bands at 28 k-points) on 16 vCPUs (AMD EPYC).", "BoltzTraP2, band interpolation and Boltzmann transport (10 atoms, 14 bands, 620 irreducible k-points): 11 s on 4 vCPUs (Intel Xeon).", "BoltzTraP2, band interpolation and search for valleys (10 atoms, 14 bands, 620 irreducible k-points): 7 s on 4 vCPUs (Intel Xeon).", "Together these used 55 vCPU-minutes."]}}